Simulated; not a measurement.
{"formula": "Li2Si3O7", "space_group": "Pbcm", "property": "infrared spectrum", "method": {"name": "r²SCAN, from the harmonic vibrations at Γ and the Born charges", "program": "dft", "known_error": "In our tests of r²SCAN on 200 measured infrared and Raman lines of 41 crystals, half of the frequencies were within 1.6% and nine in ten within 7%, soft ones worst, but no intensity was compared with a measurement."}, "notes": ["By symmetry, the optical modes are 19Ag + 19B1g + 17B2g + 17B3g, seen in Raman spectra alone; 16B1u + 18B2u + 18B3u, seen in infrared spectra alone; and 17Au, seen in neither.", "Only a few kinds of bond are examined in naming a mode's motion, so it may also stretch others.", "The lines are at their harmonic, transverse frequencies. Stability away from Γ wasn't calculated. Intensities are areas, averaged over directions and for a mole of the formula as it's written. A relative one has the largest as 100, and is null where symmetry forbids the line. Brackets give the direction of the field that is absorbed. Only the main shares of the kinetic energy are given.", "The remaining notes are on the crystal's structure and ground state.", "The gap in r²SCAN is typically 20 to 30% too narrow, by our tests."], "caution": "Some of these results are doubtful; see the notes after them.", "structure": {"cell": {"a": 5.977, "b": 4.87, "c": 19.673}, "sites": [["Li", "8e", 0.1446, 0.0595, 0.0438], ["Si", "4d", 0.1514, 0.5824, 0.25], ["Si", "8e", 0.3536, 0.5546, 0.1039], ["O", "4d", 0.0758, 0.9011, 0.25], ["O", "8e", 0.1602, 0.0458, 0.5552], ["O", "8e", 0.2995, 0.5154, 0.1839], ["O", "8e", 0.4121, 0.6186, 0.5899]], "relaxed_in": "r²SCAN", "starting_structure": "a measured one from the Crystallography Open Database"}, "values": {"infrared_active_lines": 52, "strongest_line_cm-1": 1027, "its_intensity_km_per_mol": 1124, "total_intensity_km_per_mol": 8323, "highest_polar_longitudinal_frequency_cm-1": 1265, "lines": [{"frequency_cm-1": 58, "symmetry": "B1u (∥ c)", "relative_intensity": 0, "raman_active": false, "kinetic_energy": "O 59%, Si 32%"}, {"frequency_cm-1": 65, "symmetry": "Au", "relative_intensity": null, "raman_active": false, "kinetic_energy": "O 64%, Si 27%"}, {"frequency_cm-1": 69, "symmetry": "Ag", "relative_intensity": null, "raman_active": true, "kinetic_energy": "O 54%, Si 44%"}, {"frequency_cm-1": 71, "symmetry": "B3g", "relative_intensity": null, "raman_active": true, "kinetic_energy": "O 72%, Si 28%"}, {"frequency_cm-1": 76, "symmetry": "B1g", "relative_intensity": null, "raman_active": true, "kinetic_energy": "O 55%, Si 43%"}, {"frequency_cm-1": 78, "symmetry": "B2g", "relative_intensity": null, "raman_active": true, "kinetic_energy": "O 69%, Si 23%"}, {"frequency_cm-1": 113, "symmetry": "B1u (∥ c)", "relative_intensity": 0, "raman_active": false, "kinetic_energy": "O 82%"}, {"frequency_cm-1": 115, "symmetry": "B3g", "relative_intensity": null, "raman_active": true, "kinetic_energy": "O 53%, Si 43%"}, {"frequency_cm-1": 116, "symmetry": "B2g", "relative_intensity": null, "raman_active": true, "kinetic_energy": "O 89%"}, {"frequency_cm-1": 118, "symmetry": "Au", "relative_intensity": null, "raman_active": false, "kinetic_energy": "O 79%, Si 16%"}, {"frequency_cm-1": 128, "symmetry": "B2u (∥ b)", "relative_intensity": 0, "raman_active": false, "kinetic_energy": "O 56%, Si 40%"}, {"frequency_cm-1": 133, "symmetry": "B1g", "relative_intensity": null, "raman_active": true, "kinetic_energy": "O 78%"}, {"frequency_cm-1": 145, "symmetry": "Ag", "relative_intensity": null, "raman_active": true, "kinetic_energy": "O 66%, Si 32%"}, {"frequency_cm-1": 151, "symmetry": "Ag", "relative_intensity": null, "raman_active": true, "kinetic_energy": "O 79%, Si 19%"}, {"frequency_cm-1": 153, "symmetry": "B3u (∥ a)", "relative_intensity": 0, "raman_active": false, "kinetic_energy": "O 69%, Si 25%"}, {"frequency_cm-1": 157, "symmetry": "B2u (∥ b)", "relative_intensity": 0, "raman_active": false, "kinetic_energy": "O 90%"}, {"frequency_cm-1": 168, "symmetry": "B3g", "relative_intensity": null, "raman_active": true, "kinetic_energy": "O 75%, Si 24%"}, {"frequency_cm-1": 183, "symmetry": "B2u (∥ b)", "relative_intensity": 0, "raman_active": false, "kinetic_energy": "O 61%, Si 24%, Li 16%"}, {"frequency_cm-1": 184, "symmetry": "Au", "relative_intensity": null, "raman_active": false, "kinetic_energy": "O 78%, Si 20%"}, {"frequency_cm-1": 193, "symmetry": "B2g", "relative_intensity": null, "raman_active": true, "kinetic_energy": "O 70%, Si 27%"}, {"frequency_cm-1": 203, "symmetry": "B1u (∥ c)", "relative_intensity": 0, "raman_active": false, "kinetic_energy": "O 83%"}, {"frequency_cm-1": 216, "symmetry": "B2u (∥ b)", "relative_intensity": 0, "raman_active": false, "kinetic_energy": "O 75%"}, {"frequency_cm-1": 217, "symmetry": "B3g", "relative_intensity": null, "raman_active": true, "kinetic_energy": "O 92%"}, {"frequency_cm-1": 225, "symmetry": "B3u (∥ a)", "relative_intensity": 0, "raman_active": false, "kinetic_energy": "O 88%"}, {"frequency_cm-1": 234, "symmetry": "B1g", "relative_intensity": null, "raman_active": true, "kinetic_energy": "O 80%"}, {"frequency_cm-1": 246, "symmetry": "B1u (∥ c)", "relative_intensity": 0, "raman_active": false, "kinetic_energy": "O 85%"}, {"frequency_cm-1": 250, "symmetry": "Ag", "relative_intensity": null, "raman_active": true, "kinetic_energy": "O 73%, Si 26%"}, {"frequency_cm-1": 259, "symmetry": "B3u (∥ a)", "relative_intensity": 0, "raman_active": false, "kinetic_energy": "O 66%, Si 29%"}, {"frequency_cm-1": 261, "symmetry": "B1g", "relative_intensity": null, "raman_active": true, "kinetic_energy": "O 63%, Si 30%"}, {"frequency_cm-1": 275, "symmetry": "Au", "relative_intensity": null, "raman_active": false, "kinetic_energy": "O 91%"}, {"frequency_cm-1": 280, "symmetry": "B2g", "relative_intensity": null, "raman_active": true, "kinetic_energy": "O 84%"}, {"frequency_cm-1": 286, "symmetry": "Ag", "relative_intensity": null, "raman_active": true, "kinetic_energy": "O 74%, Si 21%"}, {"frequency_cm-1": 291, "symmetry": "B3g", "relative_intensity": null, "raman_active": true, "kinetic_energy": "O 85%"}, {"frequency_cm-1": 308, "symmetry": "B1g", "relative_intensity": null, "raman_active": true, "kinetic_energy": "O 62%, Li 23%"}, {"frequency_cm-1": 316, "symmetry": "B2g", "relative_intensity": null, "raman_active": true, "kinetic_energy": "O 65%, Li 25%"}, {"frequency_cm-1": 330, "symmetry": "B2g", "relative_intensity": null, "raman_active": true, "kinetic_energy": "Li 37%, O 34%, Si 29%"}, {"frequency_cm-1": 330, "symmetry": "Au", "relative_intensity": null, "raman_active": false, "kinetic_energy": "O 61%, Si 30%"}, {"frequency_cm-1": 334, "symmetry": "B2u (∥ b)", "relative_intensity": 0, "raman_active": false, "kinetic_energy": "O 55%, Si 27%, Li 18%"}, {"frequency_cm-1": 338, "symmetry": "B1u (∥ c)", "relative_intensity": 0, "raman_active": false, "kinetic_energy": "O 65%, Li 24%"}, {"frequency_cm-1": 340, "symmetry": "B3u (∥ a)", "relative_intensity": 0, "raman_active": false, "kinetic_energy": "O 79%"}, {"frequency_cm-1": 353, "symmetry": "Au", "relative_intensity": null, "raman_active": false, "kinetic_energy": "O 67%, Si 18%"}, {"frequency_cm-1": 357, "symmetry": "B2g", "relative_intensity": null, "raman_active": true, "kinetic_energy": "O 66%, Li 18%, Si 17%"}, {"frequency_cm-1": 358, "symmetry": "Ag", "relative_intensity": null, "raman_active": true, "kinetic_energy": "O 78%, Si 20%"}, {"frequency_cm-1": 360, "symmetry": "B1g", "relative_intensity": null, "raman_active": true, "kinetic_energy": "Li 48%, O 42%"}, {"frequency_cm-1": 363, "symmetry": "B2u (∥ b)", "relative_intensity": 12, "raman_active": false, "kinetic_energy": "O 50%, Li 42%"}, {"frequency_cm-1": 363, "symmetry": "B1u (∥ c)", "relative_intensity": 0, "raman_active": false, "kinetic_energy": "Li 61%, O 28%"}, {"frequency_cm-1": 368, "symmetry": "Ag", "relative_intensity": null, "raman_active": true, "kinetic_energy": "Li 57%, O 39%"}, {"frequency_cm-1": 371, "symmetry": "B3g", "relative_intensity": null, "raman_active": true, "kinetic_energy": "O 78%, Li 18%"}, {"frequency_cm-1": 374, "symmetry": "B1g", "relative_intensity": null, "raman_active": true, "kinetic_energy": "O 62%, Li 32%"}, {"frequency_cm-1": 375, "symmetry": "B3g", "relative_intensity": null, "raman_active": true, "kinetic_energy": "Li 69%, O 20%"}, {"frequency_cm-1": 385, "symmetry": "B3u (∥ a)", "relative_intensity": 0, "raman_active": false, "kinetic_energy": "O 56%, Li 36%"}, {"frequency_cm-1": 386, "symmetry": "Au", "relative_intensity": null, "raman_active": false, "kinetic_energy": "Li 53%, O 40%"}, {"frequency_cm-1": 391, "symmetry": "Ag", "relative_intensity": null, "raman_active": true, "kinetic_energy": "O 56%, Li 36%"}, {"frequency_cm-1": 394, "symmetry": "B2g", "relative_intensity": null, "raman_active": true, "kinetic_energy": "O 66%, Li 26%"}, {"frequency_cm-1": 395, "symmetry": "B3u (∥ a)", "relative_intensity": 2, "raman_active": false, "kinetic_energy": "Li 57%, O 40%"}, {"frequency_cm-1": 397, "symmetry": "B2u (∥ b)", "relative_intensity": 0, "raman_active": false, "kinetic_energy": "O 63%, Li 24%"}, {"frequency_cm-1": 403, "symmetry": "Au", "relative_intensity": null, "raman_active": false, "kinetic_energy": "O 77%, Li 20%"}, {"frequency_cm-1": 409, "symmetry": "B1u (∥ c)", "relative_intensity": 19, "raman_active": false, "kinetic_energy": "O 75%, Li 20%"}, {"frequency_cm-1": 412, "symmetry": "B3g", "relative_intensity": null, "raman_active": true, "kinetic_energy": "O 79%"}, {"frequency_cm-1": 421, "symmetry": "B2g", "relative_intensity": null, "raman_active": true, "kinetic_energy": "O 59%, Li 38%"}, {"frequency_cm-1": 424, "symmetry": "B1g", "relative_intensity": null, "raman_active": true, "kinetic_energy": "O 50%, Li 48%"}, {"frequency_cm-1": 424, "symmetry": "B3u (∥ a)", "relative_intensity": 4, "raman_active": false, "kinetic_energy": "O 74%, Si 18%"}, {"frequency_cm-1": 424, "symmetry": "Au", "relative_intensity": null, "raman_active": false, "kinetic_energy": "O 73%, Li 17%"}, {"frequency_cm-1": 426, "symmetry": "B1u (∥ c)", "relative_intensity": 23, "raman_active": false, "kinetic_energy": "O 47%, Li 44%"}, {"frequency_cm-1": 427, "symmetry": "B2g", "relative_intensity": null, "raman_active": true, "kinetic_energy": "O 50%, Li 49%"}, {"frequency_cm-1": 432, "symmetry": "B1g", "relative_intensity": null, "raman_active": true, "kinetic_energy": "O 63%, Li 31%"}, {"frequency_cm-1": 434, "symmetry": "B2u (∥ b)", "relative_intensity": 25, "raman_active": false, "kinetic_energy": "O 51%, Si 26%, Li 23%"}, {"frequency_cm-1": 440, "symmetry": "Ag", "relative_intensity": null, "raman_active": true, "kinetic_energy": "O 57%, Si 39%"}, {"frequency_cm-1": 448, "symmetry": "B3u (∥ a)", "relative_intensity": 7, "raman_active": false, "kinetic_energy": "O 63%, Li 19%, Si 18%"}, {"frequency_cm-1": 449, "symmetry": "B2u (∥ b)", "relative_intensity": 9, "raman_active": false, "kinetic_energy": "Li 47%, O 41%"}, {"frequency_cm-1": 455, "symmetry": "B1g", "relative_intensity": null, "raman_active": true, "kinetic_energy": "O 60%, Si 33%"}, {"frequency_cm-1": 455, "symmetry": "B1u (∥ c)", "relative_intensity": 3, "raman_active": false, "kinetic_energy": "O 49%, Si 34%, Li 16%"}, {"frequency_cm-1": 462, "symmetry": "Ag", "relative_intensity": null, "raman_active": true, "kinetic_energy": "Li 86%"}, {"frequency_cm-1": 464, "symmetry": "B3g", "relative_intensity": null, "raman_active": true, "kinetic_energy": "Li 88%"}, {"frequency_cm-1": 464, "symmetry": "Au", "relative_intensity": null, "raman_active": false, "kinetic_energy": "Li 59%, O 27%"}, {"frequency_cm-1": 465, "symmetry": "B3u (∥ a)", "relative_intensity": 2, "raman_active": false, "kinetic_energy": "Li 55%, O 26%, Si 18%"}, {"frequency_cm-1": 473, "symmetry": "B2u (∥ b)", "relative_intensity": 26, "raman_active": false, "kinetic_energy": "Li 36%, O 34%, Si 31%"}, {"frequency_cm-1": 477, "symmetry": "B1u (∥ c)", "relative_intensity": 24, "raman_active": false, "kinetic_energy": "Li 62%, O 34%"}, {"frequency_cm-1": 481, "symmetry": "Au", "relative_intensity": null, "raman_active": false, "kinetic_energy": "Li 68%, O 28%"}, {"frequency_cm-1": 486, "symmetry": "B3u (∥ a)", "relative_intensity": 54, "raman_active": false, "kinetic_energy": "Li 52%, O 34%"}, {"frequency_cm-1": 491, "symmetry": "B3g", "relative_intensity": null, "raman_active": true, "kinetic_energy": "O 65%, Si 23%"}, {"frequency_cm-1": 493, "symmetry": "Ag", "relative_intensity": null, "raman_active": true, "kinetic_energy": "O 56%, Li 25%, Si 19%"}, {"frequency_cm-1": 494, "symmetry": "B1g", "relative_intensity": null, "raman_active": true, "kinetic_energy": "Li 48%, O 37%"}, {"frequency_cm-1": 497, "symmetry": "B2g", "relative_intensity": null, "raman_active": true, "kinetic_energy": "Li 52%, O 38%"}, {"frequency_cm-1": 504, "symmetry": "B3g", "relative_intensity": null, "raman_active": true, "kinetic_energy": "O 58%, Li 23%, Si 19%"}, {"frequency_cm-1": 515, "symmetry": "Ag", "relative_intensity": null, "raman_active": true, "kinetic_energy": "O 67%, Si 25%"}, {"frequency_cm-1": 524, "symmetry": "B2u (∥ b)", "relative_intensity": 20, "raman_active": false, "kinetic_energy": "O 64%, Li 24%"}, {"frequency_cm-1": 547, "symmetry": "B2u (∥ b)", "relative_intensity": 1, "raman_active": false, "kinetic_energy": "O 47%, Li 29%, Si 24%"}, {"frequency_cm-1": 548, "symmetry": "B1u (∥ c)", "relative_intensity": 0, "raman_active": false, "kinetic_energy": "O 61%, Li 21%, Si 18%"}, {"frequency_cm-1": 554, "symmetry": "Ag", "relative_intensity": null, "raman_active": true, "kinetic_energy": "Li 67%, O 22%"}, {"frequency_cm-1": 555, "symmetry": "B3g", "relative_intensity": null, "raman_active": true, "kinetic_energy": "Li 66%, O 23%"}, {"frequency_cm-1": 567, "symmetry": "B1g", "relative_intensity": null, "raman_active": true, "kinetic_energy": "Li 40%, O 36%, Si 24%"}, {"frequency_cm-1": 567, "symmetry": "B2g", "relative_intensity": null, "raman_active": true, "kinetic_energy": "Li 38%, O 38%, Si 24%"}, {"frequency_cm-1": 584, "symmetry": "B1u (∥ c)", "relative_intensity": 17, "raman_active": false, "kinetic_energy": "O 51%, Si 36%"}, {"frequency_cm-1": 588, "symmetry": "B3u (∥ a)", "relative_intensity": 1, "raman_active": false, "kinetic_energy": "O 41%, Li 40%, Si 19%"}, {"frequency_cm-1": 588, "symmetry": "Au", "relative_intensity": null, "raman_active": false, "kinetic_energy": "O 43%, Li 39%, Si 18%"}, {"frequency_cm-1": 592, "symmetry": "B3g", "relative_intensity": null, "raman_active": true, "kinetic_energy": "O 63%, Si 36%"}, {"frequency_cm-1": 643, "symmetry": "Ag", "relative_intensity": null, "raman_active": true, "kinetic_energy": "O 54%, Si 45%"}, {"frequency_cm-1": 651, "symmetry": "B1g", "relative_intensity": null, "raman_active": true, "kinetic_energy": "Si 57%, O 42%"}, {"frequency_cm-1": 652, "symmetry": "B3u (∥ a)", "relative_intensity": 0, "raman_active": false, "kinetic_energy": "Si 57%, O 43%"}, {"frequency_cm-1": 660, "symmetry": "B2u (∥ b)", "relative_intensity": 0, "raman_active": false, "kinetic_energy": "O 47%, Si 41%"}, {"frequency_cm-1": 709, "symmetry": "B2g", "relative_intensity": null, "raman_active": true, "kinetic_energy": "Si 80%, O 20%"}, {"frequency_cm-1": 709, "symmetry": "Au", "relative_intensity": null, "raman_active": false, "kinetic_energy": "Si 79%, O 20%"}, {"frequency_cm-1": 762, "symmetry": "B1g", "relative_intensity": null, "raman_active": true, "kinetic_energy": "Si 71%, O 28%", "motion": "stretches Si–O"}, {"frequency_cm-1": 764, "symmetry": "B2g", "relative_intensity": null, "raman_active": true, "kinetic_energy": "Si 70%, O 29%", "motion": "stretches Si–O"}, {"frequency_cm-1": 766, "symmetry": "B3u (∥ a)", "relative_intensity": 18, "raman_active": false, "kinetic_energy": "Si 70%, O 29%", "motion": "stretches Si–O"}, {"frequency_cm-1": 769, "symmetry": "Au", "relative_intensity": null, "raman_active": false, "kinetic_energy": "Si 69%, O 30%", "motion": "stretches Si–O"}, {"frequency_cm-1": 790, "symmetry": "B1u (∥ c)", "relative_intensity": 8, "raman_active": false, "kinetic_energy": "Si 84%, O 16%", "motion": "stretches Si–O"}, {"frequency_cm-1": 791, "symmetry": "B1g", "relative_intensity": null, "raman_active": true, "kinetic_energy": "Si 77%, O 23%", "motion": "stretches Si–O"}, {"frequency_cm-1": 792, "symmetry": "B3u (∥ a)", "relative_intensity": 1, "raman_active": false, "kinetic_energy": "Si 77%, O 23%", "motion": "stretches Si–O"}, {"frequency_cm-1": 800, "symmetry": "B2u (∥ b)", "relative_intensity": 12, "raman_active": false, "kinetic_energy": "Si 78%, O 22%", "motion": "stretches Si–O"}, {"frequency_cm-1": 803, "symmetry": "B3g", "relative_intensity": null, "raman_active": true, "kinetic_energy": "Si 82%, O 18%", "motion": "stretches Si–O"}, {"frequency_cm-1": 804, "symmetry": "Ag", "relative_intensity": null, "raman_active": true, "kinetic_energy": "Si 78%, O 22%", "motion": "stretches Si–O"}, {"frequency_cm-1": 928, "symmetry": "B2u (∥ b)", "relative_intensity": 86, "raman_active": false, "kinetic_energy": "O 78%, Si 22%", "motion": "stretches Si–O"}, {"frequency_cm-1": 928, "symmetry": "B1u (∥ c)", "relative_intensity": 0, "raman_active": false, "kinetic_energy": "O 78%, Si 22%", "motion": "stretches Si–O"}, {"frequency_cm-1": 928, "symmetry": "Ag", "relative_intensity": null, "raman_active": true, "kinetic_energy": "O 78%, Si 22%", "motion": "stretches Si–O"}, {"frequency_cm-1": 928, "symmetry": "B3g", "relative_intensity": null, "raman_active": true, "kinetic_energy": "O 78%, Si 22%", "motion": "stretches Si–O"}, {"frequency_cm-1": 976, "symmetry": "B2g", "relative_intensity": null, "raman_active": true, "kinetic_energy": "O 83%, Si 17%", "motion": "stretches Si–O"}, {"frequency_cm-1": 977, "symmetry": "Au", "relative_intensity": null, "raman_active": false, "kinetic_energy": "O 83%, Si 16%", "motion": "stretches Si–O"}, {"frequency_cm-1": 977, "symmetry": "B1g", "relative_intensity": null, "raman_active": true, "kinetic_energy": "O 88%", "motion": "stretches Si–O"}, {"frequency_cm-1": 978, "symmetry": "B3u (∥ a)", "relative_intensity": 21, "raman_active": false, "kinetic_energy": "O 89%", "motion": "stretches Si–O"}, {"frequency_cm-1": 1027, "symmetry": "B1g", "relative_intensity": null, "raman_active": true, "kinetic_energy": "O 66%, Si 34%", "motion": "stretches Si–O"}, {"frequency_cm-1": 1027, "symmetry": "B3u (∥ a)", "relative_intensity": 100, "raman_active": false, "kinetic_energy": "O 64%, Si 36%", "motion": "stretches Si–O"}, {"frequency_cm-1": 1030, "symmetry": "Au", "relative_intensity": null, "raman_active": false, "kinetic_energy": "O 63%, Si 37%", "motion": "stretches Si–O"}, {"frequency_cm-1": 1031, "symmetry": "B2g", "relative_intensity": null, "raman_active": true, "kinetic_energy": "O 64%, Si 36%", "motion": "stretches Si–O"}, {"frequency_cm-1": 1057, "symmetry": "B1u (∥ c)", "relative_intensity": 67, "raman_active": false, "kinetic_energy": "O 59%, Si 41%", "motion": "stretches Si–O"}, {"frequency_cm-1": 1057, "symmetry": "B2u (∥ b)", "relative_intensity": 52, "raman_active": false, "kinetic_energy": "O 77%, Si 23%", "motion": "stretches Si–O"}, {"frequency_cm-1": 1057, "symmetry": "Ag", "relative_intensity": null, "raman_active": true, "kinetic_energy": "O 77%, Si 23%", "motion": "stretches Si–O"}, {"frequency_cm-1": 1083, "symmetry": "B2u (∥ b)", "relative_intensity": 5, "raman_active": false, "kinetic_energy": "O 63%, Si 36%", "motion": "stretches Si–O"}, {"frequency_cm-1": 1098, "symmetry": "Ag", "relative_intensity": null, "raman_active": true, "kinetic_energy": "O 64%, Si 35%", "motion": "stretches Si–O"}, {"frequency_cm-1": 1100, "symmetry": "B3g", "relative_intensity": null, "raman_active": true, "kinetic_energy": "O 63%, Si 37%", "motion": "stretches Si–O"}, {"frequency_cm-1": 1107, "symmetry": "B1g", "relative_intensity": null, "raman_active": true, "kinetic_energy": "O 76%, Si 23%", "motion": "stretches Si–O"}, {"frequency_cm-1": 1108, "symmetry": "B3u (∥ a)", "relative_intensity": 22, "raman_active": false, "kinetic_energy": "O 76%, Si 24%", "motion": "stretches Si–O"}, {"frequency_cm-1": 1117, "symmetry": "B2g", "relative_intensity": null, "raman_active": true, "kinetic_energy": "O 77%, Si 23%", "motion": "stretches Si–O"}, {"frequency_cm-1": 1118, "symmetry": "Au", "relative_intensity": null, "raman_active": false, "kinetic_energy": "O 76%, Si 24%", "motion": "stretches Si–O"}, {"frequency_cm-1": 1153, "symmetry": "B1g", "relative_intensity": null, "raman_active": true, "kinetic_energy": "O 87%", "motion": "stretches Si–O"}, {"frequency_cm-1": 1153, "symmetry": "B3u (∥ a)", "relative_intensity": 0, "raman_active": false, "kinetic_energy": "O 87%", "motion": "stretches Si–O"}, {"frequency_cm-1": 1164, "symmetry": "B1u (∥ c)", "relative_intensity": 95, "raman_active": false, "kinetic_energy": "O 75%, Si 24%", "motion": "stretches Si–O"}, {"frequency_cm-1": 1232, "symmetry": "Ag", "relative_intensity": null, "raman_active": true, "kinetic_energy": "O 75%, Si 25%", "motion": "stretches Si–O"}, {"frequency_cm-1": 1232, "symmetry": "B2u (∥ b)", "relative_intensity": 0, "raman_active": false, "kinetic_energy": "O 75%, Si 25%", "motion": "stretches Si–O"}, {"frequency_cm-1": 1264, "symmetry": "B3g", "relative_intensity": null, "raman_active": true, "kinetic_energy": "O 69%, Si 31%", "motion": "stretches Si–O"}]}, "ground_state": {"method": "r²SCAN", "program": "dft", "energy_above_hull_meV_per_atom": 1, "magnetic_order": "none"}, "notes_on_the_results": {"notes": ["The second strongest line, at 1164 cm⁻¹, is 95% as strong as the strongest, so a small error could make them change places.", "The Born charges, as means over directions and each element's atoms, are 1.03 for Li, 3.21 for Si and −1.67 for O. A line's dipole needn't follow from the mean Born charges, since their principal values run from −2.97 to −1.05 for O."]}, "run_times": {"this_property": ["r²SCAN DFPT Γ-point phonons, permittivity and Born charges with their ground state (48 atoms, 16 k-points, further k-points of its own for the field's response): 66 s on 16 vCPUs (AMD EPYC)."]}}